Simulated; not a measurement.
{"formula": "K3Tm3ZrS8", "space_group": "R-3m", "property": "electric field gradients and quadrupole couplings", "method": {"name": "r²SCAN+rVV10", "program": "our DFT code", "known_error": "In our tests on 74 crystals, 83 quadrupole couplings of various elements lay typically 10% from the measured ones, and within 25% four times in five, though small ones can be far off."}, "notes": ["The gradients are for atoms at rest. Vzz is the tensor's principal value of largest size. A coupling is the size of eQVzz/h, for the isotope's tabulated quadrupole moment Q (Stone, IAEA, INDC(NDS)-0833, 2021). A site's number counts its element's sites in the structure's order.", "Any hyperfine field from the 4f moments of Tm is left out.", "The remaining notes are on the crystal's structure and ground state.", "Tm is calculated as trivalent, with its 4f electrons held in the core, so their moment and levels are left out. Its PAW file is pslibrary's, regenerated with an added f projector that was set by agreement with VASP.", "Tm's empty 4f level may really lie below the conduction band, and narrow the gap.", "The gap in r²SCAN+rVV10 is usually too narrow, unless a real 4f level lies inside it."], "values": {"sites": {"K": {"Vzz_1e21_V_per_m2": -2.17, "asymmetry": 0.34, "Vzz_axis": "along c", "isotope": "39K", "quadrupole_coupling_size_MHz": 3.16, "highest_NQR_line_MHz": 1.61}, "Tm": {"Vzz_1e21_V_per_m2": null}, "Zr": {"Vzz_1e21_V_per_m2": 1.18, "asymmetry": 0.0, "isotope": "91Zr", "quadrupole_coupling_size_MHz": 5.03, "highest_NQR_line_MHz": 1.51}, "S1": {"Vzz_1e21_V_per_m2": 0.64, "asymmetry": 0.0, "isotope": "33S", "quadrupole_coupling_size_MHz": 1.07, "highest_NQR_line_MHz": 0.536}, "S2": {"Vzz_1e21_V_per_m2": 1.38, "asymmetry": 0.25, "isotope": "33S", "quadrupole_coupling_size_MHz": 2.32, "highest_NQR_line_MHz": 1.17}}}, "structure": {"cell": {"a": 7.77, "c": 22.118}, "sites": [["K", "9d", 0.5, 0, 0.5], ["Tm", "9e", 0.5, 0, 0], ["Zr", "3a", 0, 0, 0], ["S", "6c", 0, 0, 0.2665], ["S", "18h", 0.1608, 0.8392, 0.065]], "relaxed_in": "r²SCAN+rVV10", "starting_structure": "a calculated one from the Alexandria database"}, "ground_state": {"method": "r²SCAN+rVV10", "program": "our DFT code", "energy_above_hull_meV_per_atom": 0, "magnetic_order_without_4f_moments": "none"}, "notes_on_the_results": {"notes": ["In 10²¹ V/m², Vzz comes out as +4.36 (asymmetry 0.36) at Tm. That isn't given as a value, since the 4f electrons are frozen as a round shell, which leaves out their own gradient."]}, "run_times": {"this_property": ["Our DFT code, r²SCAN+rVV10 single point with electric field gradients (15 atoms, 100 k-points): 14 s on 4 vCPUs (AMD EPYC)."]}}